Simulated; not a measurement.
{"formula": "Mg2Sn", "space_group": "Fm-3m", "property": "point defect", "of": {"defect": "Sc on Mg's site"}, "method": {"name": "HSE06 supercell at one k-point, with the atoms held where r²SCAN left them after a search in PBEsol, and corrected for its size", "program": "VASP 6.6.1, with our DFT code for the band gap and the permittivities, our DFT code for the step to the valence-band top, and pydefect 0.10.1 for the correction", "known_error": "Twenty donors' levels were 0.13 eV from measured ones on average, but the eight deeper than 0.1 eV were 0.3 off and the worst 1.2. Any check of this hybrid's levels against measurement, here or in the notes, used r²SCAN's step from the supercell's highest filled level to the valence-band top. None was repeated with the hybrid's own step, which is used here. That step is calculated in our DFT code, and is taken to be the same in VASP."}, "notes": ["Charges from +1 to −1 were calculated, in a supercell of 48 atoms whose images lie 11.7 Å apart. There, at one mean-value k-point, away from Γ, VASP relaxed eleven defect structures with PBEsol, and then, with r²SCAN, the best at each charge that the defect held. A relaxation stops, often at its first step in the second functional, once it is predicted to gain under 4 meV more in the first or 8 meV in the second, and that gain is counted. One that runs out of steps may have up to 50 meV left. The size correction (after Kumagai and Oba) uses a static permittivity of 22.", "Only the nearest neighbours are listed, so longer bonds may be left out.", "The values leave out spin–orbit coupling.", "The remaining notes are on the crystal's structure and ground state.", "With spin–orbit coupling a gap in r²SCAN is usually too narrow, so it needn't be nearer the real one than the gap without."], "caution": "Some of these results are doubtful; see the notes after them.", "structure": {"cell": {"a": 6.76}, "sites": [["Mg", "8c", 0.25, 0.25, 0.25], ["Sn", "4a", 0, 0, 0]], "relaxed_in": "r²SCAN", "starting_structure": "a measured one from the Crystallography Open Database"}, "values": {"host_band_gap_eV": 0.2, "stable_charges": [1, 0], "further_charges_may_be_stable": true, "transition_levels": [{"charges": "+1/0", "above_valence_band_eV": null, "below_conduction_band_eV": null}]}, "ground_state": {"method": "r²SCAN", "program": "our DFT code", "energy_above_hull_meV_per_atom": 0, "magnetic_order": "none"}, "notes_on_the_results": {"notes": ["VASP then ran HSE06 on three of the defect's structures and on the perfect cell, with the atoms held. Those are the states that were stable in r²SCAN or might become so, with any other spin that lay lowest in PBEsol but that neither of the two could hold, and the hybrid hasn't tested any other charge. The valence-band top is the perfect cell's highest level, moved by HSE06's own step from its k-point to the true top, and the gap of 0.2 eV is HSE06's by our DFT code. The step from the perfect cell's highest filled level to the valence-band top is 0.58 eV, by two HSE06 runs in our DFT code on r²SCAN's structures: the perfect supercell at its one k-point, and the crystal's own cell on a k-mesh. Having only one k-point shifts that level, usually downwards through the exact exchange, and counting the step from it cancels that error.", "A carrier is widely spread in the hybrid. In so small a cell its exchange with itself and the size correction then make its level too deep, so that isn't settled.", "As the Fermi level rises through the gap, the defect's charge goes from +1 to 0. (+1/0) isn't settled, and came out 0.12 eV above the valence-band top and 0.08 eV below the conduction-band bottom. No negative state was found to be stable in the gap (though the crossing (0/−1) lies only 0.02 eV inside the conduction band).", "Counting from the valence-band top, the study from r²SCAN's energies, in the same gap, has (+1/0) at 0.13 eV.", "At a charge of +1, it has 4 Sn at 2.89 Å and 6 Mg at 3.41 Å, where Mg had 4 Sn at 2.93 Å and 6 Mg at 3.38 Å. At a charge of 0, with one unpaired electron, it has 4 Sn at 2.93 Å and 6 Mg at 3.39 to 3.42 Å, where Mg had 4 Sn at 2.93 Å and 6 Mg at 3.38 Å.", "At a charge of 0 a carrier has a wide orbital, which in so small a cell gains up to 0.11 eV too much by exchange with itself, so it may be bound that much less.", "Where Sc has a partly filled d or f shell, its levels are less sure, since its structures and spins come from semilocal functionals, and a hybrid too can misplace such a shell. At a charge of −1 the extra electrons spread widely from each of the search's usual starting structures that settled in PBEsol, whose conduction band lies too low. So four distorted starting structures were relaxed again at a k-point where that band lies 0.54 eV higher. None gave a settled structure with those electrons localised in the gap. A DX centre isn't ruled out.", "The remaining notes are on the crystal's structure and ground state.", "In r²SCAN, a gap as narrow as this crystal's is often half the real one, or less."]}, "run_times": {"this_property": ["Our DFT code, r²SCAN single point (3 atoms, 5×5×5 k-mesh): 3 s on 4 vCPUs (Intel Xeon 6975P-C).", "Our DFT code, HSE06 single point with band energies (3 atoms, 6×6×6 k-mesh, bands at 2 k-points): 15 s on 16 vCPUs (Intel Xeon).", "Our DFT code, r²SCAN single point with band energies (3 atoms, 6×6×6 k-mesh, bands at 4 k-points): 3 s on 4 vCPUs (AMD EPYC).", "Our DFT code, r²SCAN DFPT Γ-point phonons, permittivity and Born charges with their ground state (3 atoms, 6×6×6 k-mesh, 9×9×9 k-mesh for the density and further k-points of its own for the field's response): 38 s on 4 vCPUs (AMD EPYC).", "pydefect, finite-size charge corrections, 14 runs: 1 to 3 s each on 4 vCPUs (AMD EPYC), summing to 31 s.", "Our DFT code, HSE06 single point of the perfect supercell for the step to the valence-band top (48 atoms, 1 k-point): 18 s on 16 vCPUs (Intel Xeon).", "Our DFT code, HSE06 single point with band edges for the step to the valence-band top (3 atoms, 392 k-points): 9 s on 16 vCPUs (Intel Xeon).", "Its runs, timed or not, include those on the perfect crystal, and the semilocal search for the defect's structures."]}}